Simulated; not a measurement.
{"formula": "Ba2MgAg6Ga", "space_group": "R-3m", "property": "Bader charges", "method": {"name": "r²SCAN, with Bader's analysis of the density", "program": "our DFT code", "known_error": "In our tests on over 100 crystals, our DFT code's and VASP's mean charges of an element differed by 0.01 e in the median, and by about 0.3 e at most, in perchlorates, where our DFT code's match a calculation with all the electrons."}, "notes": ["A Bader charge is not an oxidation state: in a salt it's usually smaller, and in an alloy it also counts how the atoms share the space.", "Our own script averages the atoms' charges, and gives any maximum of the density on a bond between two like atoms of a non-metal or metalloid to those atoms.", "Electrons between the atoms, as in an electride, count as an atom's unless the density has a maximum there."], "values": {"mean_charges_e": {"Ba": 1.29, "Mg": 1.39, "Ag": -0.68, "Ga": 0.09}, "mean_basin_volumes_Å3": {"Ba": 31.2, "Mg": 8.8, "Ag": 28.2, "Ga": 18.5}}, "structure": {"cell": {"a": 7.002, "c": 18.309}, "sites": [["Ba", "6c", 0, 0, 0.2889], ["Mg", "3a", 0, 0, 0], ["Ag", "18h", 0.1343, 0.8657, 0.12], ["Ga", "3b", 0, 0, 0.5]], "relaxed_in": "r²SCAN", "starting_structure": "a calculated one from the Alexandria database"}, "ground_state": {"method": "r²SCAN", "program": "our DFT code", "energy_above_hull_meV_per_atom": 88, "magnetic_order": "none"}, "run_times": {"this_property": ["Our DFT code, r²SCAN single point with Bader charges (10 atoms, 7×7×7 k-mesh): 51 s on 4 vCPUs (Intel Xeon)."]}}